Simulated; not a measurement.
{"formula": "Ti3FeRu4", "space_group": "P4/mmm", "property": "relaxed structure and formation energy", "method": {"name": "r²SCAN", "program": "dft", "known_error": "On magnetic metals in our tests, it missed measured formation enthalpies by 0.08 eV per atom and volumes by 2% on average. Its competing phases and elements may have used any of our builds. Put on one zero, their energies agreed within 0.13 meV per atom in nine of ten, but about one magnetic run in fifty ended in another state."}, "notes": ["A learned potential took the relaxation's first steps, and DFT finished it. No distortion of lower symmetry was looked for, except any that an order of spins or orbitals brings, so the crystal may be unstable against one.", "The hull is built from a list of measured and predicted phases of these elements, in the same method. Most of those were relaxed by a learned potential and then loosely by DFT, which in a few left the potential's cell as it was.", "In our tests the cohesive energies of 22 transition metals missed by 0.4 eV per atom on average, and a compound carries its elements' errors in proportion.", "The states at the Fermi level are averaged over about 0.1 eV.", "A label such as Ti1 counts that element's sites, in the structure's order.", "The formation energy is relative to ω-Ti (lower in r²SCAN than its usual form), ferromagnetic bcc Fe and hcp Ru.", "Our list of phases has no other structure of this formula, so none was compared.", "r²SCAN puts the magnetic metals Cr, Fe and Co too low in energy beside many of their compounds, so one that has been made can seem unstable, most of all where that element is among its competing phases. In our tests, the formation energies of CoSb, Co₂P, Zr₂Co, HfCo₂, FeGe, FeSi and Cr₃Si lay about 0.1 to 0.2 eV per atom above measured ones, but those of Pt's alloys with Cr or Fe (CrPt₃, FePt, FePt₃ and Fe₃Pt) lay about as far below.", "r²SCAN can give a metal moments that are too large, or that the real one lacks, and can choose the wrong order."], "caution": "Some of these results are doubtful; see the notes after them.", "values": {"formation_energy_eV_per_atom": -0.617, "energy_above_hull_meV_per_atom": 12, "cohesive_energy_eV_per_atom": 6.11, "band_gap_eV": 0.0, "states_at_fermi_level_per_eV_per_atom": 0.3, "unenhanced_sommerfeld_coefficient_mJ_per_K2_per_mol_of_atoms": 0.72, "density_g_per_cm3": 8.87, "volume_Å3_per_atom": 14.13, "magnetic_order": "ferromagnetic", "kind_of_order_is_decided_in_this_method": false, "net_moment_μB_per_formula_unit": 4.41, "dimensions_of_bonding": 3, "is_polar": false, "nearest_neighbours_Å": {"Fe–Ru": 2.62, "Ti–Ru": 2.62}, "neighbours": {"Ti1": "8 Ru at 2.65 Å and 6 Ti (4 at 3.06 and 2 at 3.10 Å)", "Ti2": "8 Ru (4 at 2.62 and 4 at 2.67 Å), 1 Fe at 2.95 Å and 5 Ti (4 at 3.06 and 1 at 3.10 Å)", "Fe": "8 Ru at 2.62 Å, 2 Ti at 2.95 Å and 4 Fe at 3.06 Å", "Ru1": "8 Ti (4 at 2.65 and 4 at 2.67 Å) and 6 Ru (1 at 3.04, 1 at 3.05 and 4 at 3.06 Å)", "Ru2": "4 Ti at 2.62 Å, 4 Fe at 2.62 Å and 6 Ru (1 at 2.95, 1 at 3.04 and 4 at 3.06 Å)"}, "lowest_mixture_of_other_formulas": [{"formula": "TiRu", "space_group": "Pm-3m", "share_of_atoms": 0.75, "formation_energy_eV_per_atom": -0.839, "structure_is_from": "the Materials Project"}, {"formula": "Fe", "share_of_atoms": 0.125}, {"formula": "Ru", "share_of_atoms": 0.125}], "energy_above_that_mixture_meV_per_atom": 12}, "structure": {"cell": {"a": 3.059, "c": 12.085}, "sites": [["Ti", "1a", 0, 0, 0], ["Ti", "2g", 0, 0, 0.2562], ["Fe", "1b", 0, 0, 0.5], ["Ru", "2h", 0.5, 0.5, 0.1261], ["Ru", "2h", 0.5, 0.5, 0.3781]], "relaxed_in": "r²SCAN", "before_relaxation": {"source": "a calculated one from the Alexandria database", "space_group": "P4/mmm", "cell": {"a": 3.075, "c": 12.141}, "sites": [["Ti", "1a", 0, 0, 0], ["Ti", "2g", 0, 0, 0.2567], ["Fe", "1b", 0, 0, 0.5], ["Ru", "2h", 0.5, 0.5, 0.1264], ["Ru", "2h", 0.5, 0.5, 0.3783]]}}, "notes_on_the_results": {"notes": ["Another state ties with parallel spins, which are shown by convention.", "The magnetic order is undecided, since the lowest states are too close to rank with confidence."]}, "run_times": {"relaxation_and_ground_state": ["The learned potential PET-OMat, first guess at the structure, which DFT may not use (8 atoms): 13 s on 4 vCPUs (AMD EPYC).", "r²SCAN single point, 12 runs: from 10 s (8 atoms, 392 k-points, light settings) to 33 s (8 atoms, 784 k-points, spin-polarised) on 4 vCPUs (AMD EPYC), summing to 3.7 min.", "r²SCAN single point, 6 runs (spin-polarised): from 13 s (16 atoms, 200 k-points, light settings) to 48 s (32 atoms, 128 k-points, light settings) on 16 vCPUs (AMD EPYC), summing to 2.5 min.", "r²SCAN relaxation, 3 runs (8 atoms, spin-polarised): from 12 s (324 k-points, 5 steps) to 15 s (784 k-points, 4 steps) on 16 vCPUs (AMD EPYC), summing to 40 s.", "r²SCAN single point with band energies (8 atoms, 784 k-points, bands at 196 k-points, spin-polarised): 18 s on 16 vCPUs (AMD EPYC).", "Together these used 72 vCPU-minutes."]}}